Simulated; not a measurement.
{"title": "Selective deposition: TiCl₄ [titanium tetrachloride] on a layer of the inhibitor AcOH [acetic acid] on amorphous SiO₂ with 4.1 OH per nm²", "layer": {"each_molecule_binds_by": "AcOH + OH* → C₂H₃O₂* + H₂O", "molecules_in_the_full_cell": 5, "molecules_per_nm2": 3.4, "note": "The layer is taken as given here, whether or not it would form and last at a process's temperature."}, "notation": "A star marks what is bound to the surface, and an inhibitor's group is written as its formula in square brackets.", "series": [{"series": "Selective deposition: TiCl₄ [titanium tetrachloride] on a layer of AcOH [acetic acid] on each surface", "what_changes": "the surface"}, {"series": "Selective deposition: each precursor on a layer of AcOH [acetic acid] on amorphous SiO₂ with 4.1 OH per nm²", "what_changes": "the precursor"}, {"series": "Selective deposition: TiCl₄ [titanium tetrachloride] on a layer of each inhibitor on amorphous SiO₂ with 4.1 OH per nm²", "what_changes": "the inhibitor"}], "method": {"slab": "The slab was cut from a glass that the learned potential PET-MAD-S 1.6 quenched from the melt, and that r²SCAN+rVV10 relaxed to zero stress. Its lower part is held, and the cut bonds there are capped with H or OH. That potential chose which silanols to condense, and annealed the top, and r²SCAN+rVV10 then chose among several forms. Learned potentials proposed the layer's packing. For this record DFT relaxed all but the 34 held atoms of the slab's 126 (Si₂₉C₁₀H₂₂O₆₅), in a periodic cell of 12.05 by 12.04 Å at 91° (1.45 nm²) that is 30 Å high. Those atoms and that height are the full layer's.", "dft": "Plane-wave PAW DFT, with a cutoff of 540 eV (around which the plane waves fade out), the Γ point alone, Gaussian smearing of 0.01 eV and a dipole correction. Each gas is one molecule in a box, at the same cutoff. Structures were converged on r²SCAN+rVV10's own forces, to 0.05 eV/Å, or at worst 0.1, unless a doubt says otherwise, by our optimiser, in which a learned potential only chooses the next point. Each energy is then a single point with a search for lower electronic states, magnetic ones included. The values in HSE06-D3(BJ), optB88-vdW, rev-vdW-DF2 and ωB97M-V are such single points on r²SCAN+rVV10's structures, and not those methods' own minima or saddles.", "search": "The structures were proposed by the potential PET-MAD (PET-MAD-S 1.6, learned from r²SCAN without spin), with D3(BJ) added. For binding, the whole precursor was dropped on the layer from up to 32 starts, and the lowest were briefly annealed with the layer. A reaction's own start counts as bound too, unless the potential's way in to it has a hump that would hinder it. A lower start behind such a hump is noted, or listed as a reaction if it binds by over 1.8 eV. Each search's energies count from the lowest, in DFT, of a few forms of the layer alone, among them any lower one that it had itself made. These reactions were searched, unless a note says otherwise: up to three sorts with the face itself, at the roomiest places that the layer leaves, and the likeliest of a few sorts of attack on the inhibitor. For each, the precursor was lowered into the layer from up to 32 starts, held with its bonds half made, and annealed. The lowest structures were climbed to saddles, or scanned along those bonds. Where the top was low, the precursor was also drawn back out by stages, to look for a higher point on its way in. DFT then converged the best path's top and its products, but didn't follow the path between them. A saddle has a negative curvature in DFT along the reacting bonds, and may have soft unstable motions besides. Where none was reached, the top is a structure that springs held, without the springs' energy, which can lie above or below the true saddle. Where the way in has a top too, the values are for the one whose free energy at 500 K is estimated to be higher, and each rate takes whichever is higher by its own method and temperature. A second learned potential also annealed some of the best structures, and its structure is used where DFT found that clearly lower. A lower pose or path, or another reaction altogether, may exist.", "states": "All of these are r²SCAN+rVV10's, unless a key names another method. An atom's number is its place in the cell, and a bonded neighbour is any atom within about 1.3 times the sum of the covalent radii, which at a saddle can be a mere contact. Energies count from the surface before the step, with any arriving gas far away. A slab's gap and edges are those of the whole thin slab at its k-points, surface states and underside included, so they aren't the material's own. The dipole is the whole cell's, and is positive where its positive end is on top. The room above a site is the mean distance to the inhibitors' nearest heavy atom from points 1.5, 3 and 4.5 Å above it, each counted up to 6 Å. Positions are those of the precursor and the atoms that hold it, with the vacuum along +z.", "rates": "Rates are by transition-state theory, from each named method's energies on r²SCAN+rVV10's structures, with a value for each temperature. The spread is the range of the methods' logarithms. rev-vdW-DF2 and optB88-vdW are close kin, so their agreement shows little. Gases are ideal, with their translation, rigid rotation, symmetry number and spin. Calculated vibrations are r²SCAN+rVV10's harmonic ones, of the whole molecule and of the surface's light atoms that it engages. A small imaginary one counts as real, and any under 50 cm⁻¹ is raised to that. Estimated vibrations come from a rule of ours, which turns a gas's rigid motions into soft vibrations and is fitted to calculated ones, so their prefactors are only typical ones. On 919 calculated states, most of them outside that fit, it misses the free energy's thermal part by 12% on average (about 13-fold in a rate at 280 °C), and by far more with bulky ligands, so it's shifted to match a like calculated state where there is one. Every site is taken to cover 0.2 nm², to match the calculated one, to ignore its neighbours and to trap each molecule that strikes it while it's empty. Desorption follows from that by detailed balance. “At once” marks a constant over kT/h, about 10¹³ s⁻¹, where this theory fails and no spread is given. A reaction's rate is how fast an unreacted site is converted for good, if that were its only reaction. A product can fall back until its by-product leaves, or until a further step uses it up, which is assumed to take a second. Only the time that a site spends unreacted is counted, so a rate can exceed that step's. The rate includes the wait for a molecule, so it can't exceed the collisions, and methods that all reach that limit may still differ on the barrier. Tunnelling, other conformers and a weakly bound molecule's free gliding are left out, so the spread isn't the whole error. These are single steps on an ideal face, and not rates of growth."}, "known_errors": ["This method's transition states missed our check against measurements: r²SCAN+rVV10 put 18 of 19, mostly of small molecules on silicon and metals, lower against the gas than experiments do, and was off by 0.38 eV on average (76% of their mean size, or 3.7 decades in a rate at 250 °C), and rev-vdW-DF2 by 0.30 eV (59%). A second check judged r²SCAN+rVV10's mean errors by pass marks that we fixed beforehand. Its measurements are mostly of small molecules, and its desorptions mostly of weakly bound ones, near 200 K. The 55 free-energy barriers to desorption from metals were 22% off, mostly too high, which passes, but is no better than guessing one value for all (rev-vdW-DF2 was 30% off, mostly too low, and misses). Without Au and Ag r²SCAN+rVV10's error is 32%, which would miss. The 31 on bare oxides and graphite were 18% off, which passes (rev-vdW-DF2 was 29% off, and misses). The 20 prefactors of desorption were 1.5 decades off, mostly too high, which only just passes, but is no better than guessing one value for all. The 16 free-energy barriers to a first reaction on metals were 26% off, mostly too low, which misses (rev-vdW-DF2 was 26% off, mostly too low, and misses). The 14 free-energy barriers to a layer's decomposition on metals were 51% off, mostly too high, which misses, and is no better than guessing one value for all (rev-vdW-DF2 was 50% off, and misses). The worst was four times too high, in a perfect layer that left its fragments no free site, and 3 more layers gave no value. The 10 chances that a precursor reacts at a collision were 4.2 decades off, too high in 8, which misses, and is no better than guessing one value for all (rev-vdW-DF2 was 4.0 decades off, too high in 8, and misses). About half of those references are our estimates from the dose that saturates a face, whereas the calculation is for its best site. The 12 chances that H₂ or CH₄ reacts at a collision with a metal were 1.6 decades off, too high in 12, which passes (rev-vdW-DF2 was 1.0 decades off, too high in 10, and passes). The 43 full layers' densities were 27% off, which misses. On metals the outcome was right for 42 of 43 molecules that react on heating, and 18 of 27 that leave whole, which misses. Another 5 of its slowest cases hadn't ended. No rate was checked for a precursor of Mo, Ru or Hf, on a native oxide, or for any precursor on a layer.", "The layer is one packing in a small periodic cell, on an ideal slab, and a missing molecule repeats in every cell. A real layer has a range of gaps, and boundaries and dirt, and can spread aside to make room. A co-reactant can also change it, as by hydrolysing a silane's remaining ligands. So these numbers don't say whether a real film grows. No barrier in a layer has been checked against a measurement.", "Forty cases on layers were searched again, from another seed and with twice the effort. In r²SCAN+rVV10, 76 bound states moved by 0.06 eV on average (5% of the binding), and three were lower by 0.2 to 0.9 eV. 126 reactions' tops moved by 0.15 eV (13% of their mean distance from the gas's level): 12 were lower by 0.2 to 1.3 eV, and 14 higher by 0.2 to 1.0. So the fastest rate at 250 °C moved over a hundredfold on 17 of 75 faces. Both searches share their potentials and their rules for sites, and can miss the same path.", "Outside the rates, energies are electronic ones, extrapolated to no smearing, with no zero-point, thermal or entropy terms and no spin–orbit coupling. They hold for this slab and coverage, and the slab's size wasn't varied for this case.", "These are calculated steps on ideal slabs, and no forecast of whether or where a film grows, even where the methods agree. A rule that we built on such steps called 22 of 50 published cases of selective deposition rightly (44%), where always saying “no selectivity” gets 25.", "The SiO₂ slab isn't in its lowest form. The values here count from the slab as it was prepared, unless they say otherwise."], "doubts": ["This is one patch of 1.5 nm² of one glass, whose sites differ from each other and from other patches'. It has strained small rings, and hollows about 5 Å deep."], "on_the_full_layer": {"the_layer_alone": {"room_above_the_roomiest_site_Å": 3.6, "gap_eV": {"r²SCAN+rVV10": 5.3, "HSE06-D3(BJ)": 6.63}, "band_edges_from_the_vacuum_eV": {"r²SCAN+rVV10": {"highest_filled": -6.75, "lowest_empty": -1.45}, "HSE06-D3(BJ)": {"highest_filled": -7.69, "lowest_empty": -1.06}}, "dipole_e_Å": -0.03}, "binding": {"value": {"quantity": "adsorption energy of the whole precursor, which is negative where it binds", "eV": {"r²SCAN+rVV10": -0.85, "HSE06-D3(BJ)": -0.87, "optB88-vdW": -0.88, "rev-vdW-DF2": -0.66, "ωB97M-V": -0.87}, "agreement": "The slab's 5 methods with dispersion agree on the sign, and span 0.22 eV, or 26% of r²SCAN+rVV10's value."}, "held_by": "bonding of its Ti to an inhibitor's O", "shortest_distances_Å": {"its Ti to an inhibitor's O": 2.14}, "height_of_its_Ti_above_the_undisturbed_layer's_highest_heavy_atom_Å": -0.2, "bader_charge_of_the_bound_molecule_e": -0.06}, "reactions": [{"sort": "exchange of its Cl with the face's O–H", "equation": "O–H* + TiCl₄ → O–TiCl₃* + HCl", "outcome": "DFT converged a saddle, which in the learned potential leads from the whole precursor to the products. On the way in between the inhibitors, the potential found no hump that lay above both its own top of the reaction and a level 1.1 eV under the gas.", "values": [{"quantity": "energy of the saddle, from the layer and the gas apart", "eV": {"r²SCAN+rVV10": 0.54, "HSE06-D3(BJ)": 0.65, "optB88-vdW": 0.54, "rev-vdW-DF2": 0.77, "ωB97M-V": 0.55}, "agreement": "The slab's 5 methods with dispersion agree on the sign, and span 0.23 eV, or 43% of r²SCAN+rVV10's value."}, {"quantity": "barrier, from the bound precursor to the saddle", "eV": {"r²SCAN+rVV10": 1.39, "HSE06-D3(BJ)": 1.52, "optB88-vdW": 1.42, "rev-vdW-DF2": 1.43, "ωB97M-V": 1.42}, "agreement": "The slab's 5 methods with dispersion span 0.13 eV, or 9% of r²SCAN+rVV10's value."}, {"quantity": "reaction energy with all the products on the surface, from the layer and the gas apart", "eV": {"r²SCAN+rVV10": -0.05, "HSE06-D3(BJ)": -0.05, "optB88-vdW": -0.07, "rev-vdW-DF2": 0.17, "ωB97M-V": -0.13}, "agreement": "The slab's 5 methods with dispersion disagree on the sign, and span 0.30 eV, about a value near zero."}, {"quantity": "reaction energy with its last product in the gas, from the layer and the gas apart", "eV": {"r²SCAN+rVV10": 0.15, "HSE06-D3(BJ)": 0.11, "optB88-vdW": 0.13, "rev-vdW-DF2": 0.32, "ωB97M-V": 0.02}, "agreement": "The slab's 5 methods with dispersion agree on the sign, and span 0.30 eV, or 200% of r²SCAN+rVV10's value."}], "states": [{"state": "the reaction's top", "energy_eV": 0.54, "lengths_Å": {"H91–Cl129": 1.36, "Ti127–O90": 2.03, "O90–H91": 1.58, "Ti127–Cl129": 2.72}, "height_of_its_Ti_above_the_undisturbed_layer's_highest_heavy_atom_Å": -0.5, "bonded_neighbours_Å": {"O90": "Si72 1.61, Ti127 2.03", "H91": "Cl129 1.36", "Ti127": "O90 2.03, O109 2.12, Cl131 2.19, Cl128 2.23, Cl130 2.23, Cl129 2.72", "Cl129": "H91 1.36, Ti127 2.72"}, "bader_charges_e": {"O90": -1.48, "H91": 0.44, "Ti127": 2.16, "Cl129": -0.44}, "gap_eV": {"r²SCAN+rVV10": 2.57, "HSE06-D3(BJ)": 3.92}, "dipole_e_Å": -0.59}, {"state": "the products on the surface", "energy_eV": -0.05, "lengths_Å": {"H91–Cl129": 1.3, "Ti127–O90": 1.83, "O90–H91": 4.63, "Ti127–Cl129": 4.78}, "height_of_its_Ti_above_the_undisturbed_layer's_highest_heavy_atom_Å": -0.7, "bonded_neighbours_Å": {"O90": "Si72 1.62, Ti127 1.83", "H91": "Cl129 1.30", "Ti127": "O90 1.83, O109 2.12, Cl131 2.21, Cl130 2.24, Cl128 2.28", "Cl129": "H91 1.30"}, "bader_charges_e": {"O90": -1.39, "H91": 0.33, "Ti127": 2.17, "Cl129": -0.36}, "gap_eV": {"r²SCAN+rVV10": 2.61, "HSE06-D3(BJ)": 3.98}, "dipole_e_Å": -0.59}, {"state": "the surface without what leaves", "energy_eV": 0.15, "lengths_Å": {"Ti127–O90": 1.83}, "height_of_its_Ti_above_the_undisturbed_layer's_highest_heavy_atom_Å": -0.8, "bonded_neighbours_Å": {"O90": "Si72 1.62, Ti127 1.83", "Ti127": "O90 1.83, O109 2.16, Cl131 2.22, Cl128 2.23, Cl130 2.24"}, "bader_charges_e": {"O90": -1.4, "Ti127": 2.17}, "gap_eV": {"r²SCAN+rVV10": 2.86, "HSE06-D3(BJ)": 4.23}, "dipole_e_Å": -0.6}], "positions_Å": {"the reaction's top": "Si72 8.25 6.38 14.81; O90 8.16 5.27 15.97; H91 9.15 4.10 16.37; O109 6.45 3.99 17.78; Ti127 7.99 5.44 17.99; Cl128 8.17 4.64 20.06; Cl129 9.59 3.32 17.39; Cl130 9.76 6.79 18.12; Cl131 6.42 6.95 18.28"}}, {"sort": "an attack at the O that anchors the inhibitor, with a ligand going to the face's Si", "equation": "[C₂H₃O₂]* + TiCl₄ → Cl* + [C₂H₃O₂]TiCl₃"}], "rates": {"celsius": [150, 250, 350], "gas_pressure_Pa": 10, "log10_collisions_with_a_site_per_second": [4.3, 4.2, 4.2], "the_whole_molecule": {"vibrations": "estimated", "entropy_of_adsorption_J_per_mol_K_at_250_C_and_1_bar": -184, "desorption": {"log10_prefactor_per_second_at_250_C": 17.6, "arrhenius_activation_energy_eV_at_250_C": {"r²SCAN+rVV10": 0.84, "rev-vdW-DF2": 0.64, "optB88-vdW": 0.87, "HSE06-D3(BJ)": 0.86, "ωB97M-V": 0.86}, "log10_rate_constant_per_second": {"r²SCAN+rVV10": [7.7, 9.6, 10.9], "rev-vdW-DF2": [9.9, 11.4, 12.4], "optB88-vdW": [7.3, 9.3, 10.6], "HSE06-D3(BJ)": [7.4, 9.4, 10.7], "ωB97M-V": [7.4, 9.4, 10.7], "spread": [2.6, 2.1, 1.8]}}, "log10_share_of_sites_taken_if_it_did_not_react": {"r²SCAN+rVV10": [-3.4, -5.4, -6.7], "rev-vdW-DF2": [-5.7, -7.2, -8.2], "optB88-vdW": [-3.0, -5.1, -6.4], "HSE06-D3(BJ)": [-3.1, -5.1, -6.5], "ωB97M-V": [-3.1, -5.1, -6.5], "spread": [2.7, 2.1, 1.8]}}, "reactions": [{"equation": "O–H* + TiCl₄ → O–TiCl₃* + HCl", "vibrations": "calculated and estimated", "over_its_transition_state_from_the_bound_molecule": {"log10_prefactor_per_second_at_250_C": 13.1, "arrhenius_activation_energy_eV_at_250_C": {"r²SCAN+rVV10": 1.38, "rev-vdW-DF2": 1.42, "optB88-vdW": 1.41, "HSE06-D3(BJ)": 1.51, "ωB97M-V": 1.41}, "log10_rate_constant_per_second": {"r²SCAN+rVV10": [-3.3, -0.2, 1.9], "rev-vdW-DF2": [-3.8, -0.6, 1.6], "optB88-vdW": [-3.7, -0.5, 1.7], "HSE06-D3(BJ)": [-4.9, -1.5, 0.9], "ωB97M-V": [-3.7, -0.5, 1.7], "spread": [1.6, 1.3, 1.0]}}, "log10_reverse_rate_constant_per_second": {"r²SCAN+rVV10": [5.7, 7.1, 8.1], "rev-vdW-DF2": [5.6, 7.0, 8.0], "optB88-vdW": [5.5, 6.9, 7.9], "HSE06-D3(BJ)": [4.3, 6.0, 7.1], "ωB97M-V": [4.5, 6.2, 7.3], "spread": [1.4, 1.1, 1.0]}, "desorption_of_its_by_product": "at once", "log10_chance_that_a_colliding_molecule_reacts_before_it_leaves": {"r²SCAN+rVV10": [-11.0, -9.8, -8.9], "rev-vdW-DF2": [-13.7, -12.0, -10.8], "optB88-vdW": [-11.0, -9.8, -8.9], "HSE06-D3(BJ)": [-12.3, -10.8, -9.8], "ωB97M-V": [-11.1, -9.9, -9.0], "spread": [2.7, 2.2, 1.9]}, "log10_rate_per_site_per_second_if_it_were_the_only_reaction": {"r²SCAN+rVV10": [-6.7, -5.6, -4.8], "rev-vdW-DF2": [-9.5, -7.8, -6.6], "optB88-vdW": [-6.7, -5.5, -4.7], "HSE06-D3(BJ)": [-8.0, -6.6, -5.6], "ωB97M-V": [-6.8, -5.7, -4.8], "spread": [2.8, 2.3, 1.9]}}, {"equation": "[C₂H₃O₂]* + TiCl₄ → Cl* + [C₂H₃O₂]TiCl₃, where the inhibitor's group is in square brackets", "vibrations": "estimated", "over_its_transition_state_from_the_bound_molecule": {"log10_prefactor_per_second_at_250_C": 13.1, "log10_rate_constant_per_second": {"r²SCAN+rVV10": [-3.3, -0.2, 1.9], "rev-vdW-DF2": [-3.0, 0.1, 2.2], "optB88-vdW": [-3.8, -0.6, 1.6], "HSE06-D3(BJ)": [-4.3, -1.0, 1.2], "ωB97M-V": [-3.2, -0.1, 2.0], "spread": [1.3, 1.1, 1.0]}}, "log10_rate_per_site_per_second_if_it_were_the_only_reaction": {"r²SCAN+rVV10": [-6.7, -5.6, -4.8], "rev-vdW-DF2": [-8.7, -7.2, -6.1], "optB88-vdW": [-6.8, -5.7, -4.8], "HSE06-D3(BJ)": [-7.5, -6.2, -5.2], "ωB97M-V": [-6.3, -5.2, -4.4], "spread": [2.4, 2.0, 1.7]}}]}}, "on_the_layer_with_one_molecule_missing": {"the_layer_alone": {"room_above_the_roomiest_site_Å": 5.2, "gap_eV": {"r²SCAN+rVV10": 5.16, "HSE06-D3(BJ)": 6.57}, "band_edges_from_the_vacuum_eV": {"r²SCAN+rVV10": {"highest_filled": -7.01, "lowest_empty": -1.85}, "HSE06-D3(BJ)": {"highest_filled": -7.95, "lowest_empty": -1.38}}, "dipole_e_Å": -0.27}, "binding": {"value": {"quantity": "adsorption energy of the whole precursor, which is negative where it binds", "eV": {"r²SCAN+rVV10": -0.86, "HSE06-D3(BJ)": -0.83, "optB88-vdW": -0.84, "rev-vdW-DF2": -0.67, "ωB97M-V": -0.87}, "agreement": "The slab's 5 methods with dispersion agree on the sign, and span 0.20 eV, or 23% of r²SCAN+rVV10's value."}, "held_by": "bonding of its Ti to an inhibitor's O", "shortest_distances_Å": {"its Ti to an inhibitor's O": 2.12}, "height_of_its_Ti_above_the_undisturbed_layer's_highest_heavy_atom_Å": 0.6, "bader_charge_of_the_bound_molecule_e": -0.07}, "reactions": [{"sort": "exchange of its Cl with the face's O–H", "equation": "O–H* + TiCl₄ → O–TiCl₃* + HCl", "outcome": "DFT converged a saddle, which in the learned potential leads from the whole precursor to the products. On the way in between the inhibitors, the potential found no hump that lay above both its own top of the reaction and a level 1.1 eV under the gas.", "values": [{"quantity": "energy of the saddle, from the layer and the gas apart", "eV": {"r²SCAN+rVV10": 0.1, "HSE06-D3(BJ)": 0.07, "optB88-vdW": 0.01, "rev-vdW-DF2": 0.24, "ωB97M-V": 0.18}, "agreement": "The slab's 5 methods with dispersion agree on the sign, and span 0.23 eV, about a value near zero."}, {"quantity": "barrier, from the bound precursor to the saddle", "eV": {"r²SCAN+rVV10": 0.96, "HSE06-D3(BJ)": 0.9, "optB88-vdW": 0.85, "rev-vdW-DF2": 0.91, "ωB97M-V": 1.05}, "agreement": "The slab's 5 methods with dispersion span 0.20 eV, or 21% of r²SCAN+rVV10's value."}, {"quantity": "reaction energy with all the products on the surface, from the layer and the gas apart", "eV": {"r²SCAN+rVV10": -0.5, "HSE06-D3(BJ)": -0.62, "optB88-vdW": -0.65, "rev-vdW-DF2": -0.38, "ωB97M-V": -0.59}, "agreement": "The slab's 5 methods with dispersion agree on the sign, and span 0.27 eV, or 54% of r²SCAN+rVV10's value."}, {"quantity": "reaction energy with its last product in the gas, from the layer and the gas apart", "eV": {"r²SCAN+rVV10": -0.09, "HSE06-D3(BJ)": -0.25, "optB88-vdW": -0.22, "rev-vdW-DF2": -0.03, "ωB97M-V": -0.22}, "agreement": "The slab's 5 methods with dispersion agree on the sign, and span 0.22 eV, about a value near zero."}], "states": [{"state": "the reaction's top", "energy_eV": 0.1, "lengths_Å": {"H91–Cl123": 1.47, "Ti122–O90": 1.92, "O90–H91": 1.29, "Ti122–Cl123": 2.69}, "height_of_its_Ti_above_the_undisturbed_layer's_highest_heavy_atom_Å": -0.9, "bonded_neighbours_Å": {"O90": "Si71 1.65, Ti122 1.92", "H91": "Cl123 1.47", "Ti122": "O90 1.92, Cl124 2.17, Cl126 2.19, Cl125 2.20, Cl123 2.69", "Cl123": "H91 1.47, Ti122 2.69"}, "bader_charges_e": {"O90": -1.42, "H91": 0.51, "Ti122": 2.11, "Cl123": -0.54}, "gap_eV": {"r²SCAN+rVV10": 2.05, "HSE06-D3(BJ)": 3.43}, "dipole_e_Å": -0.3}, {"state": "the products on the surface", "energy_eV": -0.5, "lengths_Å": {"H91–Cl123": 1.31, "Ti122–O90": 1.77, "O90–H91": 4.54, "Ti122–Cl123": 5.2}, "height_of_its_Ti_above_the_undisturbed_layer's_highest_heavy_atom_Å": -1.0, "bonded_neighbours_Å": {"O90": "Si71 1.64, Ti122 1.77", "H91": "Cl123 1.31", "Ti122": "O90 1.77, Cl124 2.18, Cl126 2.18, Cl125 2.19", "Cl123": "H91 1.31"}, "bader_charges_e": {"O90": -1.36, "H91": 0.38, "Ti122": 2.12, "Cl123": -0.41}, "gap_eV": {"r²SCAN+rVV10": 2.55, "HSE06-D3(BJ)": 3.92}, "dipole_e_Å": -0.21}, {"state": "the surface without what leaves", "energy_eV": -0.09, "lengths_Å": {"Ti122–O90": 1.76}, "height_of_its_Ti_above_the_undisturbed_layer's_highest_heavy_atom_Å": -1.3, "bonded_neighbours_Å": {"O90": "Si71 1.63, Ti122 1.76", "Ti122": "O90 1.76, Cl124 2.18, Cl126 2.19, Cl125 2.19"}, "bader_charges_e": {"O90": -1.36, "Ti122": 2.12}, "gap_eV": {"r²SCAN+rVV10": 2.62, "HSE06-D3(BJ)": 3.99}, "dipole_e_Å": -0.19}], "positions_Å": {"the reaction's top": "Si71 10.28 0.69 14.43; O90 11.20 0.85 15.79; H91 12.49 0.95 15.74; Ti122 11.43 0.14 17.56; Cl123 13.78 0.77 16.41; Cl124 11.95 -1.96 17.59; Cl125 9.28 0.06 18.01; Cl126 12.15 1.15 19.36"}}, {"sort": "an attack at the O that anchors the inhibitor, with a ligand going to the face's Si", "equation": "[C₂H₃O₂]* + TiCl₄ → Cl* + [C₂H₃O₂]TiCl₃", "outcome": "DFT converged a saddle. On the way in between the inhibitors, the potential found no hump that lay above both its own top of the reaction and a level 1.1 eV under the gas.", "doubts": ["Some of these results are doubtful; see the notes after them."], "values": [{"quantity": "energy of the saddle, from the layer and the gas apart", "eV": {"r²SCAN+rVV10": 0.58, "HSE06-D3(BJ)": 0.64, "optB88-vdW": 0.49, "rev-vdW-DF2": 0.72, "ωB97M-V": 0.52}, "agreement": "The slab's 5 methods with dispersion agree on the sign, and span 0.23 eV, or 40% of r²SCAN+rVV10's value."}, {"quantity": "barrier, from the bound precursor to the saddle", "eV": {"r²SCAN+rVV10": 1.44, "HSE06-D3(BJ)": 1.47, "optB88-vdW": 1.33, "rev-vdW-DF2": 1.39, "ωB97M-V": 1.39}, "agreement": "The slab's 5 methods with dispersion span 0.14 eV, or 10% of r²SCAN+rVV10's value."}, {"quantity": "reaction energy with all the products on the surface, from the layer and the gas apart", "eV": {"r²SCAN+rVV10": -0.64, "HSE06-D3(BJ)": -0.66, "optB88-vdW": -0.69, "rev-vdW-DF2": -0.46, "ωB97M-V": -0.65}, "agreement": "The slab's 5 methods with dispersion agree on the sign, and span 0.23 eV, or 36% of r²SCAN+rVV10's value."}, {"quantity": "reaction energy with its last product in the gas, from the layer and the gas apart", "eV": {"r²SCAN+rVV10": 0.26, "HSE06-D3(BJ)": 0.31, "optB88-vdW": 0.39, "rev-vdW-DF2": 0.29, "ωB97M-V": 0.32}, "agreement": "The slab's 5 methods with dispersion agree on the sign, and span 0.13 eV, or 50% of r²SCAN+rVV10's value."}], "states": [{"state": "the reaction's top", "energy_eV": 0.58, "lengths_Å": {"Ti122–O96": 2.43, "Cl123–Si72": 2.47, "Ti122–Cl123": 2.4, "O96–Si72": 1.82}, "height_of_its_Ti_above_the_undisturbed_layer's_highest_heavy_atom_Å": -1.3, "bonded_neighbours_Å": {"Si72": "O60 1.62, O92 1.63, O70 1.66, O96 1.82, Cl123 2.47", "O96": "C95 1.32, Si72 1.82, Ti122 2.43", "Ti122": "O97 2.07, O96 2.43, Cl124 2.17, Cl126 2.23, Cl125 2.23, Cl123 2.40, C95 2.64", "Cl123": "Ti122 2.40, Si72 2.47"}, "bader_charges_e": {"Si72": 3.3, "O96": -1.38, "Ti122": 2.11, "Cl123": -0.63}, "gap_eV": {"r²SCAN+rVV10": 2.56, "HSE06-D3(BJ)": 3.92}, "dipole_e_Å": -0.42}, {"state": "the products on the surface", "energy_eV": -0.64, "lengths_Å": {"Ti122–O96": 2.02, "Cl123–Si72": 2.04, "Ti122–Cl123": 3.66, "O96–Si72": 4.96}, "height_of_its_Ti_above_the_undisturbed_layer's_highest_heavy_atom_Å": -0.8, "bonded_neighbours_Å": {"Si72": "O60 1.61, O92 1.61, O70 1.63, Cl123 2.04", "O96": "C95 1.28, Ti122 2.02", "Ti122": "O96 2.02, O97 2.03, Cl126 2.18, Cl124 2.20, Cl125 2.22, C95 2.41", "Cl123": "Si72 2.04"}, "bader_charges_e": {"Si72": 3.29, "O96": -1.2, "Ti122": 2.13, "Cl123": -0.79}, "gap_eV": {"r²SCAN+rVV10": 2.95, "HSE06-D3(BJ)": 4.33}, "dipole_e_Å": -0.52}, {"state": "the surface without what leaves", "energy_eV": 0.26, "lengths_Å": {"Cl123–Si72": 2.04}, "bonded_neighbours_Å": {"Si72": "O60 1.61, O92 1.61, O70 1.63, Cl123 2.04", "Cl123": "Si72 2.04"}, "bader_charges_e": {"Si72": 3.29, "Cl123": -0.79}, "gap_eV": {"r²SCAN+rVV10": 5.11, "HSE06-D3(BJ)": 6.49}, "dipole_e_Å": 0.04}], "notes_on_the_results": {"doubts": ["Its saddle wasn't followed down to the reactants and the products."]}}], "rates": {"celsius": [150, 250, 350], "gas_pressure_Pa": 10, "log10_collisions_with_a_site_per_second": [4.3, 4.2, 4.2], "the_whole_molecule": {"vibrations": "estimated", "entropy_of_adsorption_J_per_mol_K_at_250_C_and_1_bar": -171, "desorption": {"log10_prefactor_per_second_at_250_C": 16.9, "arrhenius_activation_energy_eV_at_250_C": {"r²SCAN+rVV10": 0.88, "rev-vdW-DF2": 0.69, "optB88-vdW": 0.86, "HSE06-D3(BJ)": 0.86, "ωB97M-V": 0.89}, "log10_rate_constant_per_second": {"r²SCAN+rVV10": [6.4, 8.5, 9.8], "rev-vdW-DF2": [8.7, 10.3, 11.3], "optB88-vdW": [6.6, 8.6, 9.9], "HSE06-D3(BJ)": [6.7, 8.7, 10.0], "ωB97M-V": [6.3, 8.4, 9.7], "spread": [2.4, 1.9, 1.6]}}, "log10_share_of_sites_taken_if_it_did_not_react": {"r²SCAN+rVV10": [-2.2, -4.2, -5.6], "rev-vdW-DF2": [-4.4, -6.1, -7.2], "optB88-vdW": [-2.4, -4.4, -5.8], "HSE06-D3(BJ)": [-2.5, -4.5, -5.8], "ωB97M-V": [-2.1, -4.2, -5.6], "spread": [2.3, 1.9, 1.6]}}, "reactions": [{"equation": "O–H* + TiCl₄ → O–TiCl₃* + HCl", "vibrations": "calculated and estimated", "over_its_transition_state_from_the_bound_molecule": {"log10_prefactor_per_second_at_250_C": 13.1, "arrhenius_activation_energy_eV_at_250_C": {"r²SCAN+rVV10": 0.95, "rev-vdW-DF2": 0.9, "optB88-vdW": 0.84, "HSE06-D3(BJ)": 0.89, "ωB97M-V": 1.04}, "log10_rate_constant_per_second": {"r²SCAN+rVV10": [1.8, 3.9, 5.4], "rev-vdW-DF2": [2.4, 4.4, 5.8], "optB88-vdW": [3.1, 5.0, 6.3], "HSE06-D3(BJ)": [2.5, 4.5, 5.9], "ωB97M-V": [0.7, 3.0, 4.7], "spread": [2.4, 2.0, 1.6]}}, "log10_reverse_rate_constant_per_second": {"r²SCAN+rVV10": [5.5, 6.9, 7.9], "rev-vdW-DF2": [5.3, 6.7, 7.8], "optB88-vdW": [4.8, 6.4, 7.4], "HSE06-D3(BJ)": [4.4, 6.1, 7.2], "ωB97M-V": [3.5, 5.3, 6.6], "spread": [2.0, 1.6, 1.3]}, "desorption_of_its_by_product": {"log10_prefactor_per_second_at_250_C": 15.2, "arrhenius_activation_energy_eV_at_250_C": {"r²SCAN+rVV10": 0.41, "rev-vdW-DF2": 0.36, "optB88-vdW": 0.44, "HSE06-D3(BJ)": 0.38, "ωB97M-V": 0.37}, "log10_rate_constant_per_second": {"r²SCAN+rVV10": [10.3, 11.2, 11.8], "rev-vdW-DF2": [10.9, 11.7, 12.3], "optB88-vdW": [9.9, 10.9, 11.6], "HSE06-D3(BJ)": [10.7, 11.5, 12.1], "ωB97M-V": [10.8, 11.6, 12.2], "spread": [1.0, 0.8, 0.7]}}, "log10_chance_that_a_colliding_molecule_reacts_before_it_leaves": {"r²SCAN+rVV10": [-4.6, -4.5, -4.4], "rev-vdW-DF2": [-6.3, -5.9, -5.5], "optB88-vdW": [-3.6, -3.6, -3.7], "HSE06-D3(BJ)": [-4.3, -4.2, -4.1], "ωB97M-V": [-5.7, -5.3, -5.1], "spread": [2.7, 2.3, 1.8]}, "log10_rate_per_site_per_second_if_it_were_the_only_reaction": {"r²SCAN+rVV10": [-0.4, -0.3, -0.2], "rev-vdW-DF2": [-2.0, -1.6, -1.3], "optB88-vdW": [0.7, 0.6, 0.5], "HSE06-D3(BJ)": [0.0, 0.0, 0.1], "ωB97M-V": [-1.4, -1.1, -0.9], "spread": [2.7, 2.2, 1.8]}}, {"equation": "[C₂H₃O₂]* + TiCl₄ → Cl* + [C₂H₃O₂]TiCl₃, where the inhibitor's group is in square brackets", "vibrations": "estimated", "over_its_transition_state_from_the_bound_molecule": {"log10_prefactor_per_second_at_250_C": 13.1, "log10_rate_constant_per_second": {"r²SCAN+rVV10": [-4.6, -1.2, 1.1], "rev-vdW-DF2": [-4.0, -0.7, 1.5], "optB88-vdW": [-3.3, -0.2, 2.0], "HSE06-D3(BJ)": [-5.0, -1.6, 0.8], "ωB97M-V": [-4.0, -0.8, 1.5], "spread": [1.7, 1.4, 1.2]}}, "log10_rate_per_site_per_second_if_it_were_the_only_reaction": {"r²SCAN+rVV10": [-6.8, -5.5, -4.5], "rev-vdW-DF2": [-8.4, -6.8, -5.7], "optB88-vdW": [-5.7, -4.6, -3.8], "HSE06-D3(BJ)": [-7.5, -6.0, -5.0], "ωB97M-V": [-6.1, -4.9, -4.1], "spread": [2.7, 2.2, 1.9]}}]}}, "run_times": ["annealing of the layer with the learned potential PET-MAD and D3(BJ), 2 runs (121 to 126 atoms): 353 to 488 s each on 16 vCPUs (AMD EPYC).", "search for the precursor's poses on the layer with the learned potential PET-MAD and D3(BJ), 2 runs (126 to 131 atoms): 683 to 967 s each on 16 vCPUs (AMD EPYC).", "search for the precursor's reaction in the layer with the learned potential PET-MAD and D3(BJ), 4 runs (126 to 131 atoms): 1,480 to 2,758 s each on 16 vCPUs (AMD EPYC, Intel Xeon).", "r²SCAN+rVV10 relaxation of a molecule in the DFT code, with the learned potential PET-MAD choosing the steps, 5 runs (2 to 11 atoms): 15 to 59 s each on 8 vCPUs (AMD EPYC, Intel Xeon).", "r²SCAN+rVV10 single point of a molecule in the DFT code, with a search for lower electronic states, 5 runs (2 to 11 atoms): 16 to 61 s each on 8 vCPUs (AMD EPYC, Intel Xeon).", "r²SCAN+rVV10 relaxation, with the learned potential PET-MAD choosing the steps, 19 runs (115 to 131 atoms): 30 to 187 s each on 16 vCPUs (AMD EPYC, Intel Xeon).", "anneals by molecular dynamics, and relaxations with a learned potential, and not DFT, 6 runs (126 to 131 atoms): 39 to 141 s each on one shared H100.", "r²SCAN+rVV10 single point, with a search for lower electronic states, 15 runs (115 to 131 atoms): 58 to 136 s each on 16 vCPUs (AMD EPYC, Intel Xeon).", "r²SCAN+rVV10 search for a saddle in the DFT code, with the learned potential PET-MAD choosing the steps, 5 runs (126 to 131 atoms): 66 to 156 s each on 16 vCPUs (AMD EPYC, Intel Xeon).", "search for a free molecule's chelates with the learned potential PET-MAD and D3(BJ), 2 runs (11 atoms): 31 to 92 s each on 8 vCPUs (AMD EPYC, Intel Xeon).", "rev-vdW-DF2 single point, with a search for lower electronic states, 2 runs (121 to 126 atoms): 51 to 57 s each on 16 vCPUs (AMD EPYC).", "optB88-vdW single point, with a search for lower electronic states, 2 runs (121 to 126 atoms): 56 to 68 s each on 16 vCPUs (AMD EPYC).", "HSE06-D3(BJ) single point, with a search for lower electronic states (126 atoms): 17 s on one H100.", "ωB97M-V single point, with a search for lower electronic states, 2 runs (121 to 126 atoms): 27 to 32 s each on one H200.", "rev-vdW-DF2 single point of a molecule in the DFT code, with a search for lower electronic states, 4 runs (2 to 11 atoms): 15 to 60 s each on 8 vCPUs (AMD EPYC, Intel Xeon).", "optB88-vdW single point of a molecule in the DFT code, with a search for lower electronic states, 4 runs (2 to 11 atoms): 11 to 58 s each on 8 vCPUs (AMD EPYC, Intel Xeon).", "HSE06-D3(BJ) single point of a molecule in the DFT code, with a search for lower electronic states, 2 runs (2 to 5 atoms): 14 to 22 s each on 8 vCPUs (AMD EPYC).", "ωB97M-V single point of a molecule in the DFT code, with a search for lower electronic states, 2 runs (2 to 5 atoms): 35 to 50 s each on 8 vCPUs (AMD EPYC).", "HSE06-D3(BJ) single point of a molecule in the DFT code, with a search for lower electronic states (11 atoms): 13 s on one H100.", "ωB97M-V single point of a molecule in the DFT code, with a search for lower electronic states (11 atoms): 17 s on one H100.", "rev-vdW-DF2 single points on 6 structures in the DFT code, with a search for lower electronic states (131 atoms): 325 s on 16 vCPUs (AMD EPYC).", "optB88-vdW single points on 6 structures in the DFT code, with a search for lower electronic states (131 atoms): 322 s on 16 vCPUs (AMD EPYC).", "HSE06-D3(BJ) single points on 6 structures in the DFT code, with a search for lower electronic states (131 atoms): 84 s on one H100.", "ωB97M-V single points on 6 structures in the DFT code, with a search for lower electronic states (131 atoms): 198 s on one H100.", "r²SCAN+rVV10 force constants by finite differences in the DFT code, 6 runs (121 to 131 atoms): 209 to 743 s each on 16 vCPUs (AMD EPYC, Intel Xeon).", "r²SCAN+rVV10 force constants by finite differences in the DFT code (5 atoms): 97 s on 8 vCPUs (AMD EPYC).", "HSE06-D3(BJ) single point, with a search for lower electronic states (121 atoms): 15 s on one H200.", "HSE06-D3(BJ) single point of a molecule in the DFT code, with a search for lower electronic states (11 atoms): 11 s on one H200.", "ωB97M-V single point of a molecule in the DFT code, with a search for lower electronic states (11 atoms): 20 s on one H200.", "rev-vdW-DF2 single points on 7 structures in the DFT code, with a search for lower electronic states (126 atoms): 271 s on 16 vCPUs (AMD EPYC).", "optB88-vdW single points on 7 structures in the DFT code, with a search for lower electronic states (126 atoms): 327 s on 16 vCPUs (AMD EPYC).", "HSE06-D3(BJ) single points on 7 structures in the DFT code, with a search for lower electronic states (126 atoms): 95 s on one H100.", "ωB97M-V single points on 7 structures in the DFT code, with a search for lower electronic states (126 atoms): 227 s on one H100."]}